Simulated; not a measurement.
{"formula": "Tm2Fe3Si5", "space_group": "P4/mnc", "property": "Bader charges", "method": {"name": "r²SCAN, with Bader's analysis of the density", "program": "our DFT code", "known_error": "In our tests on ten compounds of lanthanides with 4f in the core, our DFT code's charge on the lanthanide was 0.03 to 0.08 e higher than VASP's, and no other element's differed by more."}, "notes": ["Sites are numbered by element in the order of the structure's list, and are given only where an element's atoms differ by 0.05 e or more.", "A Bader charge is not an oxidation state: in a salt it's usually smaller, and in an alloy it also counts how the atoms share the space.", "Our own script averages the atoms' charges, and gives any maximum of the density on a bond between two like atoms of a non-metal or metalloid to those atoms.", "Electrons between the atoms, as in an electride, count as an atom's unless the density has a maximum there.", "The remaining notes are on the crystal's structure and ground state.", "Tm is calculated as trivalent, with its 4f electrons held in the core, so their moment and levels are left out. Its PAW file is pslibrary's, regenerated with an added f projector that was set by agreement with VASP.", "r²SCAN can give a metal moments that are too large, or that the real one lacks, and can choose the wrong order."], "caution": "The crystal's structure or ground state is in some doubt; see the notes after the results.", "values": {"mean_charges_e": {"Tm": 1.55, "Fe": -0.45, "Si": -0.35}, "charges_of_unlike_sites_e": {"Si1": -0.51, "Si2": -0.4, "Si3": -0.22}, "mean_basin_volumes_Å3": {"Tm": 14.0, "Fe": 12.6, "Si": 15.2}}, "structure": {"cell": {"a": 10.24, "c": 5.414}, "sites": [["Tm", "8h", 0.0687, 0.2373, 0], ["Fe", "4d", 0, 0.5, 0.25], ["Fe", "8h", 0.3549, 0.6241, 0], ["Si", "4e", 0, 0, 0.2668], ["Si", "8g", 0.1779, 0.6779, 0.25], ["Si", "8h", 0.1794, 0.4784, 0]], "relaxed_in": "r²SCAN", "starting_structure": "a calculated one from the Materials Project"}, "ground_state": {"method": "r²SCAN", "program": "our DFT code", "energy_above_hull_meV_per_atom": 0, "magnetic_order_without_4f_moments": "antiferromagnetic", "kind_of_order_is_decided_in_this_method": false}, "notes_on_the_results": {"notes": ["The remaining notes are on the crystal's structure and ground state.", "The magnetic order is undecided, since the lowest states are too close to rank with confidence.", "In its magnetic order, a distortion shifts atoms by up to 0.02 Å, which is averaged out in the structure that is given."]}, "run_times": {"this_property": ["Our DFT code, r²SCAN single point with Bader charges (40 atoms, 160 k-points, spin-polarised): 7.8 min on 16 vCPUs (AMD EPYC)."]}}